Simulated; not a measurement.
{"formula": "MgTa2O6", "space_group": "P321", "property": "electric field gradients and quadrupole couplings", "method": {"name": "r²SCAN", "program": "dft", "known_error": "In our tests on 74 crystals, 83 quadrupole couplings of various elements lay typically 10% from the measured ones, and within 25% four times in five, though small ones can be far off."}, "notes": ["The gradients are for atoms at rest. Vzz is the tensor's principal value of largest size. A coupling is the size of eQVzz/h, for the isotope's tabulated quadrupole moment Q (Stone, IAEA, INDC(NDS)-0833, 2021). A site's number counts its element's sites in the structure's order.", "Spin–orbit coupling is left out, which can move the gradients at and beside Ta. In our tests it moved some heavy elements' by next to nothing, and Bi's in Bi₂Se₃ by over half.", "The remaining notes are on the crystal's structure and ground state.", "In a wide-gap oxide of Ti, V, Nb, Ta, Mo or W, the gap in r²SCAN is typically 0 to 15% below the measured edge of absorption, by our tests."], "caution": "Some of these results are doubtful; see the notes after them.", "values": {"sites": {"Mg1": {"Vzz_1e21_V_per_m2": 0.55, "asymmetry": 0.0, "Vzz_axis": "along c", "isotope": "25Mg", "quadrupole_coupling_size_MHz": 2.66, "highest_NQR_line_MHz": 0.798}, "Mg2": {"Vzz_1e21_V_per_m2": 0.42, "asymmetry": 0.0, "Vzz_axis": "along c", "isotope": "25Mg", "quadrupole_coupling_size_MHz": 2.01, "highest_NQR_line_MHz": 0.602}, "Ta1": {"Vzz_1e21_V_per_m2": -9.96, "asymmetry": 0.91, "isotope": "181Ta", "quadrupole_coupling_size_MHz": 764, "highest_NQR_line_MHz": 149}, "Ta2": {"Vzz_1e21_V_per_m2": 17.4, "asymmetry": 0.95, "isotope": "181Ta", "quadrupole_coupling_size_MHz": 1332, "highest_NQR_line_MHz": 257}, "O1": {"Vzz_1e21_V_per_m2": -3.0, "asymmetry": 0.85, "isotope": "17O", "quadrupole_coupling_size_MHz": 1.86, "highest_NQR_line_MHz": 0.503}, "O2": {"Vzz_1e21_V_per_m2": -2.51, "asymmetry": 0.81, "isotope": "17O", "quadrupole_coupling_size_MHz": 1.55, "highest_NQR_line_MHz": 0.424}, "O3": {"Vzz_1e21_V_per_m2": 3.78, "asymmetry": 0.75, "isotope": "17O", "quadrupole_coupling_size_MHz": 2.34, "highest_NQR_line_MHz": 0.645}}}, "structure": {"cell": {"a": 8.681, "c": 4.549}, "sites": [["Mg", "1a", 0, 0, 0], ["Mg", "2d", "1/3", "2/3", 0.4937], ["Ta", "3e", 0.636, 0, 0], ["Ta", "3f", 0.301, 0, 0.5], ["O", "6g", 0.1017, 0.5414, 0.7379], ["O", "6g", 0.1095, 0.8793, 0.7647], ["O", "6g", 0.2109, 0.779, 0.2584]], "relaxed_in": "r²SCAN", "starting_structure": "a calculated one from the Alexandria database"}, "ground_state": {"method": "r²SCAN", "program": "dft", "energy_above_hull_meV_per_atom": 20, "magnetic_order": "none"}, "notes_on_the_results": {"notes": ["Where the asymmetry is near 1, Vzz's sign and axis say little.", "The remaining notes are on the crystal's structure and ground state.", "The crystal lies 20 meV per atom above another structure of this formula, one built by analogy with a form of CdTa₂O₆, in space group Pbcn.", "Another structure of this formula, a measured one (COD 2002433) in space group P4_2/mnm, lies 14 meV per atom below the crystal."]}, "run_times": {"this_property": ["r²SCAN single point with electric field gradients (27 atoms, 180 k-points): 12 s on 16 vCPUs (AMD EPYC)."]}}